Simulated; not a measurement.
{"formula": "Na2Sc2ZrSe6", "space_group": "C2/m", "property": "band gap", "method": {"name": "HSE06, without phonons or spin–orbit coupling, but for the values that name the coupling", "program": "dft", "known_error": "In our tests on 150 semiconductors to which it gave 1 to 4 eV, HSE06 missed the measured gap by 0.3 eV on average, and was up to about 1 eV too narrow in ionic ones."}, "notes": ["The change that spin–orbit coupling makes to the gap is from HSE06 made self-consistent with it.", "In our tests on 16 gaps under 4 eV, HSE06 with the coupling was 0.2 eV narrower than measured on average, and it can be 1 eV narrower in an ionic crystal.", "Coordinates of k are in the reciprocal axes of the conventional cell."], "structure": {"cell": {"a": 6.696, "b": 11.592, "c": 7.264, "beta": 107.98}, "sites": [["Na", "4g", 0, 0.1669, 0], ["Sc", "4h", 0, 0.3329, 0.5], ["Zr", "2c", 0, 0, 0.5], ["Se", "4i", 0.2591, 0, 0.2792], ["Se", "8j", 0.2405, 0.1652, 0.7215]], "relaxed_in": "r²SCAN+rVV10", "starting_structure": "a calculated one from the Alexandria database"}, "values": {"band_gap_eV": 1.74, "gap_type": "indirect", "valence_top_at": "Γ", "conduction_bottom_at": "zone-boundary point k = (0.5, 0.5, −0.5)", "least_direct_gap_eV": 2.55, "least_direct_gap_at": "Γ", "band_gap_with_spin_orbit_eV": 1.58, "least_direct_gap_with_spin_orbit_eV": 2.36}, "ground_state": {"method": "r²SCAN+rVV10", "program": "dft", "energy_above_hull_meV_per_atom": 6, "band_gap_eV": 1.26, "magnetic_order": "none"}, "run_times": {"this_property": ["HSE06 single point with band energies, 2 runs (11 atoms, bands at 7 k-points): 15 s (3×3×3 k-mesh) and 38 s (63 k-points) on 16 vCPUs.", "r²SCAN+SOC single point with band energies (11 atoms, 3×3×3 k-mesh, with a search for the band edges over many further k-points): 8 s on 16 vCPUs (AMD EPYC).", "HSE06+SOC single point with band energies (11 atoms, 3×3×3 k-mesh, bands at 1 k-point): 53 s on 32 vCPUs (AMD EPYC).", "r²SCAN single point, 2 runs (11 atoms): 7 s (32 k-points) and 23 s (180 k-points) on 4 vCPUs (AMD EPYC).", "r²SCAN single point with band energies (11 atoms, 32 k-points, bands at 83 k-points): 9 s on 16 vCPUs (AMD EPYC).", "r²SCAN single point with band energies, 2 runs (11 atoms, 32 k-points): 8 s (bands at 30 k-points) and 8 s (bands at 15 k-points) on 4 vCPUs (AMD EPYC).", "Together these used 50 vCPU-minutes."]}}